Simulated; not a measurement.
{"material": "amorphous SiO₂/largely crystalline HfO₂ with an oxide layer of P", "family": "dipole layers between amorphous silica and largely crystalline hafnia", "design": {"dopant": "P", "codopant": null, "share": 50}, "added_cations_1e14_per_cm2": {"P": 7.26}, "method": "Learned potentials made this structure. NEP89 quenched the two films, and PET-MAD relaxed them, and then, with every mass set to 25 u, melted the middle of the stack at 5000 K, held it at 3200 K for 4.5 ps, cooled it to 1400 K in 9 ps and then to 100 K, and relaxed it. r²SCAN at 500 eV (PAW, Γ point, dipole correction) then relaxed it for up to 12 steps, towards 0.12 eV/Å. Atoms tagged 0 stayed where the potentials put them, and those tagged 2 moved as one body. The undoped stacks' and crystalline oxides' values were calculated beforehand in the DFT code, with the same PAW files. A threshold shift is the vacuum step of a blank, which is the same stack with a layer of HfO₂, less this stack's. In trials with P alone, no chain of bonds joined the silica to the hafnia in 3 of 16 cells. The shift of such a cell is that of two separate faces with the oxide between them, and not of a bonded gate stack.", "check_against_measurements": "This method missed its check: for six elements, differences between mean shifts were 0.32 V off, where 0.25 was allowed and predicting no change gives 0.44. That supports a large change's direction, and not its size. The other quantities are unchecked. No measured shift was compared for P.", "limits": "There is no silicon channel, gate metal or fixed charge, and the layer was put at the interface by hand. The potentials have no explicit long-range electrostatics. PET-MAD's energies favour large dipoles more than r²SCAN's do, so it probably exaggerates differences between layers. The slab's free faces can set its gap. The melt's height is fixed by an assumed volume for each oxide, which the added thickness mostly repeats.", "note": "This is one small glass. Its step scatters from glass to glass by 0.6 to 1.2 V, depending on the layer, so only the mean of many is a prediction. A state's shares are as the DFT code divides it among the atoms, and another division would give other shares.", "zero_of_the_shifts": "The blank only adds HfO₂ to HfO₂, which should shift nothing, yet its vacuum step lies 0.26 ± 0.05 V from that of the stack with no layer, for an unknown cause. So the zero of these shifts is unsure by about that much, and those from the blank were mostly more negative than the measured ones.", "threshold_shift_of_all_cells_V": {"mean": -0.386, "standard_error": 0.126, "cells": 123, "mean_from_the_stack_with_no_layer": -0.117}, "r2SCAN": {"vacuum_step_hafnia_less_silica_eV": -3.008, "slab_gap_eV": 2.909, "highest_filled_state_shares": {"O": 0.93, "Si": 0.0, "Hf": 0.01, "P": 0.05}, "lowest_empty_state_shares": {"O": 0.39, "Si": 0.0, "Hf": 0.61, "P": 0.0}, "threshold_shift_V": 1.594, "largest_force_left_eV_per_angstrom": 0.117, "dopants": {"P": {"effective_coordination_number": 3.73, "oxygen_bond_angstrom": 1.531, "share_of_its_oxygens_on_Si": 0.07, "share_of_its_oxygens_on_Hf": 0.69}}, "Si_O_Si_bridges": 47, "oxygens_on_one_Si": 2, "O_O_bonds": 0}, "structure_from_the_learned_potentials": {"cell_angstrom": [10.5, 10.5, 30.0], "elements": "O O O O O Si Si O Si Si Si O Si Si O O O Si O Si Si O O Si Si Si O O O O O Si O O O O O O O O Si O O O Si O O O O O O O O Si O O O Si Si O Si Si Si O Si O Si O O O O O Hf O O O Hf O Hf O O O O O O O Hf O O O Hf Hf O O O O Hf O O O O O O Hf Hf O Hf O Hf O O Hf O O Hf Hf O O Hf O Hf O Hf O Hf O Hf O O Hf O Hf O O Hf O O O O O O O Hf Hf O O P P O O O O O O O O O O P O P O O O O O P P P O P O", "tags": "1010110000001111001011010011000100110011101000010101110010110100101101102112222212121122122122212121111111122221112221122112111222121212212112111111111111111111111111111111", "positions_angstrom": [[9.878, 7.372, 10.32], [6.463, 9.793, 5.083], [8.487, 6.107, 12.025], [7.145, 3.904, 5.464], [6.149, 5.379, 12.64], [9.366, 0.769, 8.864], [5.062, 9.721, 5.921], [4.737, 3.018, 6.007], [2.286, 0.317, 6.001], [1.471, 7.931, 7.27], [6.609, 5.971, 8.356], [3.157, 4.156, 7.737], [2.182, 5.444, 11.728], [9.756, 5.926, 11.055], [1.317, 8.142, 8.833], [2.917, 4.228, 12.506], [5.326, 6.929, 7.982], [5.747, 4.28, 6.199], [2.741, 6.846, 12.289], [3.699, 2.698, 7.197], [0.342, 8.635, 10.007], [4.667, 2.959, 10.986], [3.79, 0.089, 5.365], [4.076, 3.109, 12.513], [8.681, 3.822, 6.032], [6.807, 9.943, 8.35], [9.998, 9.977, 9.635], [4.093, 8.381, 10.73], [4.597, 8.189, 5.812], [6.177, 4.528, 7.75], [0.676, 4.201, 8.376], [3.831, 2.046, 9.906], [8.748, 3.639, 7.652], [8.982, 10.395, 5.144], [0.567, 5.47, 11.874], [6.731, 5.928, 9.983], [1.889, 9.407, 6.712], [8.011, 6.479, 7.636], [9.76, 2.18, 9.564], [7.727, 0.701, 8.843], [2.15, 4.18, 9.012], [4.516, 2.015, 8.416], [3.669, 1.619, 12.991], [9.978, 0.842, 7.36], [9.97, 1.032, 5.744], [5.452, 10.163, 7.46], [8.366, 7.775, 5.321], [2.367, 2.75, 9.754], [2.732, 6.909, 7.018], [1.364, 8.851, 11.22], [0.962, 0.732, 5.137], [3.172, 9.55, 12.816], [3.56, 0.614, 10.59], [2.81, 8.37, 11.767], [9.45, 2.54, 5.385], [2.49, 1.681, 6.874], [6.447, 7.792, 11.838], [7.912, 9.303, 5.662], [5.61, 8.905, 11.037], [6.419, 9.112, 9.654], [9.066, 6.73, 6.376], [6.967, 6.313, 11.554], [4.341, 6.862, 6.672], [4.889, 5.607, 5.767], [3.981, 0.279, 12.161], [9.337, 5.275, 5.694], [9.74, 3.672, 8.923], [5.524, 10.26, 11.944], [0.046, 7.358, 6.706], [2.454, 5.336, 10.102], [9.314, 4.757, 10.024], [7.828, 9.237, 7.296], [9.566, 9.416, 23.377], [9.562, 2.489, 20.964], [5.366, 4.099, 20.106], [0.178, 0.667, 23.097], [6.897, 7.666, 24.468], [5.746, 2.416, 24.907], [4.306, 2.415, 23.387], [2.938, 9.408, 24.85], [6.634, 9.39, 20.992], [0.493, 5.917, 24.913], [1.491, 2.398, 21.614], [5.746, 5.92, 24.907], [5.175, 5.203, 17.647], [7.658, 4.91, 19.063], [6.898, 4.167, 24.473], [2.936, 5.911, 24.861], [3.964, 9.4, 21.272], [0.179, 4.165, 23.1], [9.563, 2.417, 23.38], [2.458, 7.643, 20.872], [2.9, 0.665, 22.902], [5.426, 4.165, 23.091], [2.937, 2.407, 24.866], [3.833, 5.911, 21.288], [9.564, 5.917, 23.376], [3.905, 0.558, 19.281], [0.494, 2.414, 24.917], [6.315, 7.63, 19.264], [0.602, 7.543, 19.833], [1.496, 9.458, 20.876], [6.824, 2.682, 17.821], [5.3, 2.159, 19.246], [7.222, 4.628, 17.112], [6.063, 0.292, 16.108], [10.449, 9.572, 19.474], [5.427, 7.663, 23.082], [4.309, 5.913, 23.386], [2.903, 7.653, 22.901], [8.185, 2.42, 24.845], [7.743, 7.694, 20.731], [3.943, 2.354, 21.127], [3.189, 5.066, 18.942], [1.646, 7.662, 24.486], [1.644, 4.162, 24.493], [8.154, 4.166, 22.888], [0.825, 1.011, 19.768], [5.088, 6.072, 19.582], [8.153, 0.671, 22.888], [6.894, 0.667, 24.47], [9.366, 6.131, 21.088], [2.704, 0.598, 20.861], [8.185, 9.417, 24.838], [2.797, 4.094, 20.766], [6.838, 2.24, 20.814], [7.803, 0.492, 20.65], [2.901, 4.154, 22.909], [0.495, 9.414, 24.914], [4.31, 9.413, 23.379], [0.87, 9.402, 15.1], [1.646, 0.663, 24.488], [4.863, 9.04, 17.405], [0.182, 7.667, 23.092], [7.303, 4.235, 20.82], [5.746, 9.416, 24.9], [8.186, 5.92, 24.84], [10.246, 5.399, 18.796], [8.156, 7.664, 22.885], [3.732, 7.681, 19.388], [6.578, 6.08, 21.24], [5.424, 0.667, 23.085], [7.724, 0.899, 17.116], [5.092, 9.321, 19.434], [7.384, 9.111, 17.081], [9.597, 8.14, 16.431], [8.817, 3.13, 14.827], [0.504, 2.39, 20.411], [7.935, 2.019, 15.433], [5.263, 3.39, 13.597], [10.073, 2.819, 14.17], [0.748, 9.505, 17.668], [8.918, 0.412, 18.991], [5.794, 8.417, 15.074], [7.779, 3.744, 13.636], [6.264, 4.954, 15.216], [9.481, 0.147, 16.367], [8.796, 4.216, 15.947], [0.076, 6.073, 20.033], [1.146, 3.437, 19.529], [3.728, 4.463, 17.554], [7.725, 6.635, 17.019], [2.954, 4.732, 16.36], [1.31, 5.668, 20.962], [3.998, 2.981, 17.937], [6.419, 0.415, 18.978], [0.035, 9.538, 16.274], [5.82, 9.275, 16.244], [8.378, 7.92, 17.341], [8.828, 8.113, 18.831], [6.391, 4.41, 13.832], [9.211, 9.377, 21.19]]}, "structure_after_r2SCAN": {"cell_angstrom": [10.5, 10.5, 30.0], "elements": "O O O O O Si Si O Si Si Si O Si Si O O O Si O Si Si O O Si Si Si O O O O O Si O O O O O O O O Si O O O Si O O O O O O O O Si O O O Si Si O Si Si Si O Si O Si O O O O O Hf O O O Hf O Hf O O O O O O O Hf O O O Hf Hf O O O O Hf O O O O O O Hf Hf O Hf O Hf O O Hf O O Hf Hf O O Hf O Hf O Hf O Hf O Hf O O Hf O Hf O O Hf O O O O O O O Hf Hf O O P P O O O O O O O O O O P O P O O O O O P P P O P O", "tags": "1010110000001111001011010011000100110011101000010101110010110100101101102112222212121122122122212121111111122221112221122112111222121212212112111111111111111111111111111111", "positions_angstrom": [[9.842, 7.343, 10.282], [6.463, 9.793, 5.083], [8.448, 6.116, 12.016], [7.145, 3.904, 5.464], [6.02, 5.422, 12.509], [9.37, 0.759, 8.864], [5.062, 9.721, 5.921], [4.737, 3.018, 6.007], [2.286, 0.317, 6.001], [1.471, 7.931, 7.27], [6.609, 5.971, 8.356], [3.157, 4.156, 7.737], [2.142, 5.428, 11.726], [9.718, 5.912, 11.04], [1.313, 8.136, 8.834], [2.862, 4.195, 12.502], [5.326, 6.929, 7.982], [5.747, 4.28, 6.199], [2.723, 6.809, 12.319], [3.699, 2.698, 7.197], [0.318, 8.605, 9.996], [4.628, 2.914, 10.978], [3.79, 0.089, 5.365], [4.011, 3.073, 12.483], [8.681, 3.822, 6.032], [6.807, 9.943, 8.35], [9.99, 9.957, 9.631], [4.07, 8.35, 10.753], [4.597, 8.189, 5.812], [6.177, 4.528, 7.75], [0.676, 4.201, 8.376], [3.795, 2.014, 9.883], [8.748, 3.639, 7.652], [8.982, 10.395, 5.144], [0.529, 5.462, 11.865], [6.725, 5.954, 9.971], [1.889, 9.407, 6.712], [8.011, 6.479, 7.636], [9.78, 2.167, 9.564], [7.731, 0.695, 8.85], [2.148, 4.171, 9.005], [4.516, 2.015, 8.416], [3.593, 1.6, 12.99], [9.978, 0.842, 7.36], [9.97, 1.032, 5.744], [5.452, 10.163, 7.46], [8.366, 7.775, 5.321], [2.344, 2.732, 9.732], [2.732, 6.909, 7.018], [1.323, 8.775, 11.233], [0.962, 0.732, 5.137], [3.109, 9.528, 12.815], [3.49, 0.59, 10.576], [2.777, 8.329, 11.778], [9.45, 2.54, 5.385], [2.49, 1.681, 6.874], [6.461, 7.847, 11.838], [7.912, 9.303, 5.662], [5.576, 8.924, 11.036], [6.376, 9.134, 9.654], [9.066, 6.73, 6.376], [6.946, 6.368, 11.517], [4.341, 6.862, 6.672], [4.889, 5.607, 5.767], [3.904, 0.26, 12.148], [9.337, 5.275, 5.694], [9.741, 3.657, 8.919], [5.455, 10.274, 11.944], [0.046, 7.358, 6.706], [2.443, 5.319, 10.111], [9.284, 4.728, 10.026], [7.828, 9.237, 7.296], [9.283, 9.688, 23.135], [9.312, 2.736, 20.723], [4.991, 4.36, 19.922], [-0.104, 0.939, 22.855], [6.614, 7.938, 24.226], [5.463, 2.688, 24.665], [4.024, 2.686, 23.145], [2.655, 9.68, 24.608], [6.36, 9.647, 20.767], [0.211, 6.189, 24.671], [1.227, 2.66, 21.375], [5.464, 6.192, 24.665], [4.935, 5.438, 17.425], [7.28, 5.216, 18.926], [6.615, 4.439, 24.231], [2.654, 6.183, 24.619], [3.688, 9.677, 21.038], [-0.104, 4.437, 22.858], [9.28, 2.689, 23.138], [2.19, 7.892, 20.624], [2.618, 0.937, 22.66], [5.143, 4.436, 22.849], [2.655, 2.679, 24.624], [3.553, 6.189, 21.042], [9.282, 6.189, 23.134], [3.642, 0.827, 19.045], [0.211, 2.686, 24.675], [6.056, 7.903, 19.02], [0.345, 7.785, 19.58], [1.232, 9.714, 20.626], [6.576, 2.926, 17.633], [5.033, 2.421, 18.995], [7.025, 4.85, 16.933], [5.818, 0.543, 15.877], [10.188, 9.83, 19.235], [5.145, 7.935, 22.84], [4.026, 6.185, 23.144], [2.621, 7.924, 22.659], [7.902, 2.692, 24.603], [7.463, 7.95, 20.491], [3.675, 2.597, 20.912], [2.908, 5.377, 18.665], [1.363, 7.934, 24.244], [1.362, 4.434, 24.251], [7.871, 4.438, 22.646], [0.566, 1.277, 19.52], [4.827, 6.343, 19.311], [7.871, 0.943, 22.646], [6.612, 0.939, 24.228], [9.11, 6.43, 20.874], [2.433, 0.863, 20.617], [7.902, 9.689, 24.596], [2.576, 4.36, 20.498], [6.542, 2.497, 20.588], [7.528, 0.756, 20.416], [2.619, 4.426, 22.667], [0.212, 9.686, 24.672], [4.028, 9.685, 23.137], [0.62, 9.604, 14.861], [1.364, 0.934, 24.246], [4.597, 9.32, 17.178], [-0.101, 7.939, 22.85], [6.919, 4.502, 20.659], [5.463, 9.688, 24.658], [7.903, 6.192, 24.598], [9.929, 5.632, 18.596], [7.873, 7.936, 22.643], [3.472, 7.957, 19.157], [6.26, 6.381, 21.045], [5.141, 0.938, 22.843], [7.49, 1.108, 16.904], [4.826, 9.588, 19.198], [7.121, 9.341, 16.851], [9.338, 8.345, 16.19], [8.713, 3.343, 14.735], [0.252, 2.654, 20.167], [7.776, 2.253, 15.3], [5.234, 3.382, 13.53], [9.998, 3.018, 14.156], [0.485, 9.703, 17.441], [8.661, 0.679, 18.767], [5.502, 8.665, 14.85], [7.714, 3.927, 13.534], [6.107, 5.089, 15.067], [9.228, 0.334, 16.147], [8.65, 4.423, 15.866], [-0.194, 6.327, 19.81], [0.9, 3.698, 19.287], [3.472, 4.735, 17.299], [7.46, 6.866, 16.818], [2.757, 4.986, 16.07], [1.046, 5.912, 20.726], [3.705, 3.257, 17.738], [6.163, 0.664, 18.757], [-0.213, 9.733, 16.034], [5.543, 9.535, 16.007], [8.119, 8.157, 17.108], [8.568, 8.372, 18.598], [6.278, 4.49, 13.705], [8.936, 9.645, 20.953]]}, "run_times": ["melt and quench of 2 cells with the learned potential PET-MAD, 64 runs (172 atoms): 2,562 to 6,478 s each on 4 vCPUs (AMD EPYC, Intel Xeon).", "r²SCAN relaxation, 127 runs (172 atoms): 106 to 929 s each on 16 vCPUs (AMD EPYC, Intel Xeon).", "HSE06 single point, 4 runs (172 atoms): 365 to 768 s each on 16 vCPUs (AMD EPYC, Intel Xeon)."]}